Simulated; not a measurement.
{"formula": "BaCr2S3", "space_group": "Cmcm", "property": "magnetic ground state among collinear orders", "method": {"name": "r²SCAN", "program": "dft", "known_error": "On metals of V to Ni other than oxides and halides in our tests, it told rightly whether a magnet has a net moment or is an antiferromagnet in 82 of 96, made strong magnets' net moments 14% too large on average, and gave moments to 13 of 22 that have no magnetic order. Its competing phases and elements may have used any of our builds. Put on one zero, their energies agreed within 0.13 meV per atom in nine of ten, but about one magnetic run in fifty ended in another state."}, "notes": ["The moments are spins alone, and a site's is that within a sphere whose radius is about 0.4 of its atom's shortest bond.", "Plain r²SCAN's moments in the antiferromagnetic metals that we tested were about right where the measured ones are large, but 1 to 2 μB too high where those are about 2 μB or less. Plain r²SCAN also gives moments, small or large, to many metals that have no magnetic order.", "Without a U, r²SCAN can turn an insulating sulfide or selenide with moments into a metal, as r²SCAN did GaV₄S₈ in our tests, though most such metals had no gap in HSE06 either.", "r²SCAN's large moments on Cr made several metals' volumes over 5% too large in our tests.", "r²SCAN puts the magnetic metals Cr, Fe and Co too low in energy beside many of their compounds, so this crystal's energy above the hull may be too high."], "caution": "Some of these results are doubtful; see the notes after them.", "values": {"magnetic_order": "antiferromagnetic", "kind_of_order_is_decided_in_this_method": true, "net_moment_μB_per_formula_unit": 0.0, "site_moments_μB": {"Cr": [2.57, -2.57]}, "list_of_orders": [{"order": "the ground state's order (spins opposed in all of the Cr–Cr pairs at 2.55 Å, all at 2.64 Å, 1/3 at 6.18 Å and half at 7.34 Å)", "energy_meV_per_magnetic_atom": -362}, {"order": "spins opposed in all of the Cr–Cr pairs at 2.55 Å, all at 2.64 Å, 1/3 at 6.18 Å and all at 7.34 Å", "energy_meV_per_magnetic_atom": -361}, {"order": "spins opposed in all of the Cr–Cr pairs at 2.55 Å, all at 2.64 Å, all at 6.18 Å and none at 7.34 Å", "energy_meV_per_magnetic_atom": -360}, {"order": "spins opposed in none of the Cr–Cr pairs at 2.55 Å, all at 2.64 Å, none at 6.18 Å and none at 7.34 Å", "energy_meV_per_magnetic_atom": -292}, {"order": "parallel spins (2.0 μB on Cr)", "energy_meV_per_magnetic_atom": 0}]}, "structure": {"cell": {"a": 8.735, "b": 11.811, "c": 5.278}, "sites": [["Ba", "4c", 0, 0.1955, 0.25], ["Cr", "8e", 0.3539, 0, 0], ["S", "4c", 0, 0.6257, 0.25], ["S", "8g", 0.2127, 0.8796, 0.25]], "relaxed_in": "r²SCAN", "starting_structure": "a calculated one from the Alexandria database"}, "ground_state": {"method": "r²SCAN", "program": "dft", "energy_above_hull_meV_per_atom": 153}, "notes_on_the_results": {"notes": ["By their coarse meshes of k-points, the list's energies can be several meV off.", "Spins are opposed in all of the Cr–Cr pairs at 2.55 Å and in all at 2.64 Å.", "This is the lowest state found from 33 collinear starts. The list's distances and energies, per Cr, are from rougher runs with fewer k-points, on one structure close to the final one. With the two compared states relaxed and with the full k-points, this state lies 256 meV per Cr below parallel spins. The list leaves out further states, from −92 up.", "In its magnetic order, a distortion shifts atoms by up to 0.01 Å, which is averaged out in the structure that is given."]}}